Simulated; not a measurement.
{"formula": "TiVInC", "space_group": "P-3m1", "property": "magnetic ground state among collinear orders", "method": {"name": "r²SCAN", "program": "dft", "known_error": "On metals of V to Ni other than oxides and halides in our tests, it told rightly whether a magnet has a net moment or is an antiferromagnet in 82 of 96, made strong magnets' net moments 14% too large on average, and gave moments to 13 of 22 that have no magnetic order. Its competing phases and elements may have used any of our builds. Put on one zero, their energies agreed within 0.13 meV per atom in nine of ten, but about one magnetic run in fifty ended in another state."}, "notes": ["The moments are spins alone, and a site's is that within a sphere whose radius is about 0.4 of its atom's shortest bond.", "A label such as C2 counts that element's sites, in the structure's order.", "Plain r²SCAN's moments in the antiferromagnetic metals that we tested were about right where the measured ones are large, but 1 to 2 μB too high where those are about 2 μB or less. Plain r²SCAN also gives moments, small or large, to many metals that have no magnetic order."], "caution": "Some of these results are doubtful; see the notes after them.", "values": {"magnetic_order": "antiferromagnetic", "kind_of_order_is_decided_in_this_method": false, "net_moment_μB_per_formula_unit": 0.0, "site_moments_μB": {"V": [0.24, -0.24], "C2": [0.03, -0.03]}, "list_of_orders": [{"order": "the ground state's order (spins opposed in none of the V–V pairs at 2.69 Å and all at 11.89 Å)", "energy_meV_per_magnetic_atom": -0.3}, {"order": "parallel spins", "energy_meV_per_magnetic_atom": 0}, {"order": "spins opposed in all of the V–V pairs at 2.69 Å and all at 11.89 Å", "energy_meV_per_magnetic_atom": 0.4}, {"order": "spins opposed in all of the V–V pairs at 2.69 Å and none at 11.89 Å", "energy_meV_per_magnetic_atom": 1.1}]}, "structure": {"cell": {"a": 3.08, "c": 13.773}, "sites": [["Ti", "2d", "1/3", "2/3", 0.0818], ["V", "2d", "1/3", "2/3", 0.4268], ["In", "2d", "1/3", "2/3", 0.742], ["C", "1a", 0, 0, 0], ["C", "1b", 0, 0, 0.5]], "relaxed_in": "r²SCAN", "starting_structure": "a calculated one, made by putting other elements into a structure from the Materials Project or the Crystallography Open Database and relaxing it with the learned potential PET-OMat"}, "ground_state": {"method": "r²SCAN", "program": "dft", "energy_above_hull_meV_per_atom": 5}, "notes_on_the_results": {"notes": ["By their coarse meshes of k-points, the list's energies can be several meV off.", "The magnetic order is undecided, since the lowest states are too close to rank with confidence. The values are for one of them. Spins are parallel out to 11.83 Å, and opposed in all of the V–V pairs at 11.89 Å and in all at 12.28 Å. The spins form (001) layers 2.0 to 11.8 Å apart, two up and two down. DFT often gives a metal weak moments that the real one lacks, so this one's may not be real.", "This is the lowest state found from nine collinear starts. The list's distances and energies, per V, are from rougher runs with fewer k-points, on the structure relaxed from parallel spins. With the full k-points, and relaxed only where that promised a gain, this state lies 0.6 meV per V below parallel spins. Relaxing this order promised next to no gain, so its structure is the one to which the parallel start relaxed. The list leaves out the state without moments, which lies at +3.7."]}}